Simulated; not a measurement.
{"formula": "La4OS4Cl2", "space_group": "Cmc2_1", "property": "relaxed structure and formation energy", "method": {"name": "r²SCAN", "program": "dft", "known_error": "On compounds other than oxides and halides in our tests, it missed measured formation enthalpies by 0.06 eV per atom and volumes by 1.6% on average. Its competing phases and elements may have used any of our builds. Put on one zero, their energies agreed within 0.13 meV per atom in nine of ten, but about one magnetic run in fifty ended in another state."}, "notes": ["A learned potential took the relaxation's first steps, and DFT finished it. No distortion of lower symmetry was looked for, except any that an order of spins or orbitals brings, so the crystal may be unstable against one.", "The hull is built from a list of measured and predicted phases of these elements, in the same method. Most of those were relaxed by a learned potential and then loosely by DFT, which in a few left the potential's cell as it was.", "A label such as La1 counts that element's sites, in the structure's order.", "Our list of phases has no other structure of this formula, so none was compared.", "The relaxed crystal is itself among the listed phases, one from the Materials Project.", "The gap in r²SCAN is typically 20 to 30% too narrow, by our tests."], "values": {"formation_energy_eV_per_atom": -2.811, "energy_above_hull_meV_per_atom": 16, "cohesive_energy_eV_per_atom": 5.81, "band_gap_eV": 3.21, "gap_is_direct": false, "least_direct_gap_eV": 3.24, "density_g_per_cm3": 4.79, "volume_Å3_per_atom": 24.27, "magnetic_order": "none", "dimensions_of_bonding": 3, "is_polar": true, "nearest_neighbours_Å": {"La–O": 2.37, "La–S": 2.85, "La–Cl": 2.94}, "neighbours": {"La1": "1 O at 2.45 Å, 6 S at 2.85 to 3.43 Å and 2 Cl at 3.38 Å [1 more S at 4.00 Å]", "La2 and La3": "1 O at 2.37 to 2.38 Å, 5 S at 2.85 to 3.36 Å and 2 Cl at 2.94 to 2.97 Å", "O": "4 La (1 at 2.37, 2 at 2.38 and 1 at 2.45 Å)", "S1": "5 La (1 at 2.92, 2 at 2.94 and 2 at 3.36 Å)", "S2": "4 La (3 at 2.85 and 1 at 3.09 Å)", "S3": "6 La at 2.85 to 3.43 Å", "Cl": "4 La (2 at 2.94, 1 at 2.97 and 1 at 3.38 Å)"}, "shortest_distances_of_other_pairs_Å": {"La–La": 3.76}, "lowest_mixture_of_other_formulas": [{"formula": "La10OS14", "space_group": "I4_1/acd", "share_of_atoms": 0.455, "formation_energy_eV_per_atom": -2.622, "structure_is_from": "the Materials Project"}, {"formula": "LaSCl", "space_group": "P2_1/c", "share_of_atoms": 0.327, "formation_energy_eV_per_atom": -2.653, "structure_is_by_analogy": true}, {"formula": "LaOCl", "space_group": "P4/nmm", "share_of_atoms": 0.218, "formation_energy_eV_per_atom": -3.51, "structure_is_from": "the Materials Project"}], "energy_above_that_mixture_meV_per_atom": 16}, "structure": {"cell": {"a": 9.271, "b": 16.351, "c": 7.045}, "sites": [["La", "4a", 0, 0.1808, 0], ["La", "4a", 0, 0.3054, 0.4494], ["La", "8b", 0.2083, 0.1001, 0.4682], ["O", "4a", 0, 0.1676, 0.3463], ["S", "4a", 0, 0.039, 0.7492], ["S", "4a", 0, 0.3675, 0.0711], ["S", "8b", 0.2073, 0.239, 0.7327], ["Cl", "8b", 0.201, 0.4338, 0.5716]], "relaxed_in": "r²SCAN", "before_relaxation": {"source": "a calculated one from the Materials Project", "space_group": "Cmc2_1", "cell": {"a": 9.328, "b": 16.353, "c": 7.09}, "sites": [["La", "4a", 0, 0.175, 0], ["La", "4a", 0, 0.3046, 0.4483], ["La", "8b", 0.2099, 0.1014, 0.4718], ["O", "4a", 0, 0.1675, 0.348], ["S", "4a", 0, 0.036, 0.7424], ["S", "4a", 0, 0.3645, 0.0735], ["S", "8b", 0.2046, 0.2373, 0.7393], ["Cl", "8b", 0.1994, 0.4332, 0.5726]]}}, "notes_on_the_results": {"notes": ["Through its 1 O, 6 S and 2 Cl, La1 shares faces with 7 La, edges with 5 La, and corners with 4 La. Through its 1 O, 5 S and 2 Cl, La2 shares faces with 5 La, edges with 5 La, and corners with 6 La. Through its 1 O, 5 S and 2 Cl, La3 shares faces with 4 La, edges with 6 La, and corners with 6 La.", "The formation energy is relative to double hcp La, O₂ molecules, orthorhombic S₈ and Cl₂ molecules.", "No moments survive from a start with parallel spins.", "The band gap is indirect, from the zone-boundary point k = (0.5, 0.5, 0) to the zone-boundary point k = (0, 1, 0). The least direct gap lies at the zone-boundary point k = (0, 1, 0). Here k is in the reciprocal axes of the conventional cell."]}, "run_times": {"relaxation_and_ground_state": ["The learned potential PET-MAD, first guess at the structure, which DFT may not use (22 atoms): 11 s on 4 vCPUs (Intel Xeon).", "r²SCAN single point (22 atoms, 24 k-points, spin-polarised): 71 s on 4 vCPUs (Intel Xeon).", "r²SCAN single point (22 atoms, 80 k-points): 18 s on 16 vCPUs (Intel Xeon).", "r²SCAN relaxation (22 atoms, 24 k-points, 5 steps): 26 s on 16 vCPUs (Intel Xeon).", "r²SCAN single point with band energies, 2 runs (22 atoms, 24 k-points): 17 s (bands at 24 k-points) and 38 s (bands at 48 k-points) on 16 vCPUs (Intel Xeon).", "Together these used 32 vCPU-minutes."]}}